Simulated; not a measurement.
{"molecule": "In(EtCp)Me2", "what": "The cross section and rate for the ionisation of (ethylcyclopentadienyl)dimethylindium by electrons, with its polarisability, in the gas", "formula": "C9H15In", "ligands": {"EtCp": "ethylcyclopentadienyl", "Me": "methyl"}, "about": "Each species is calculated as one molecule in vacuum, in its lowest form found. Molecules are chosen to fill series, and some have never been made.", "series": ["The ions of M(EtCp)Me2, in the gas", "The ions of InMe2X, in the gas", "The ions of In(EtCp)Meₙ, in the gas"], "method": {"structure": "The lowest form found of the neutral, a singlet, from starts that the learned potential OrbMol-v2 proposed. It was relaxed in ωB97X-D3(BJ), in PySCF.", "cross_section": "The binary-encounter-Bethe (BEB) model of Kim and Rudd (Phys. Rev. A 50, 3954), a formula with no fitted constant, on the binding and kinetic energies of Hartree–Fock orbitals from PySCF 2.15.1. Those are in def2-TZVP. The level with the largest share (96%) of the orbital that ωB97X-D3(BJ)'s ion lacks is moved to ωB97M-V's vertical ionisation energy, as is any that lies above that, and the others keep Hartree–Fock's energies, which are often too deep. The rates depend strongly on those levels, so they're rougher than the peak. It's the total over all the ions that a collision gives, but leaves out excitation followed by autoionisation. Orbitals of like energies are listed together. Atoms beyond Ne have that basis uncontracted, and SBKJC core potentials, after Huo and Kim (Chem. Phys. Lett. 319, 576). Ionisation from those cores is left out.", "on_G₀W₀'s_levels": "The same sum, on ωB97X-D3(BJ)'s orbitals in that basis, with their binding energies from PySCF's G₀W₀ (density-fitted, by analytic continuation), and with no level moved. Each estimates a band of the photoelectron spectrum, without spin–orbit coupling, though beyond about 20 eV a real band often breaks up into satellites. Levels that DFT puts deeper than 40 eV only keep DFT's energies, and are marked so. A level's make-up is Löwdin's, in the free atoms' orbitals.", "dipole_and_polarisability": "ωB97M-V without its VV10 term, in PySCF, with all electrons in x2c-TZVPPall and diffuse functions. The polarisability is the electronic part alone, from the dipole in small static fields."}, "checks_against_measurements": ["On 13 measured peak cross sections of main-group molecules (etchants, CO2 and halides of Si, Ga, Ge and Sn), BEB on Hartree–Fock's levels is off by a mean of 1.54 Å² (20.6%), and it misses the limits that were set beforehand (20% in values, 50% in their differences, and 85% of those with the right sign). Its mean signed error is -9.8%, and its largest is 3.71 Å². Its differences between related molecules are 38% off, and 10 of the 11 that are clearly not zero have the right sign. On those 13, BEB on G₀W₀'s levels is off by 22.7%, and misses the limits too. On 7 more (alcohols, oxides of nitrogen and C2H2), which are too few to judge, the two are off by 12.5% and 20.6%, or 16.1% and 19.5% with a rough value for SiMe4.", "The rates, and the cross sections away from the peak, aren't checked.", "On 240 measured photoelectron bands up to 20 eV, of 50 small closed-shell molecules with no metal (matched in order), G₀W₀ is off by a mean of 0.24 eV (1.6%) and at most 1.0 eV, which passes the limit of 3% that was set beforehand. On 58 measured first bands of closed shells, many with heavy atoms, G₀W₀ is off by a mean of 0.15 eV (1.3%) and at most 0.5 eV, which passes the limit of 3% that was set beforehand. Radicals' aren't checked.", "On 16 measured polarisabilities (of hydrides, halides, three metallocenes and OsO4), ωB97M-V is off by a mean of 0.31 Å³ (3.6%), which passes the limit of 6% that was set beforehand, as do its trends. It had no case like this one, so this counts as unchecked."], "vertical_ionisation_energy_eV": {"ωB97M-V": 7.72, "PBE0-D3(BJ)": 7.62, "r²SCAN-D4": 7.54, "B2GP-PLYP-D3(BJ)": 7.78}, "Hartree–Fock_orbitals_[binding_eV,kinetic_eV,electrons]": [[7.9, 30.2, 2, "moved to the ionisation energy"], [8.1, 30.5, 2], [10.0, 30.8, 2], [11.8, 28.8, 2], [13.0, 34.9, 4], [13.9, 32.5, 4], [14.2, 32.2, 2], [14.6, 26.7, 8], [14.6, 30.8, 2], [15.1, 27.0, 2], [15.9, 27.3, 2], [16.6, 25.1, 2], [18.2, 29.2, 2], [19.3, 33.2, 2], [19.9, 35.0, 2], [22.8, 36.6, 2], [24.4, 42.0, 4], [25.5, 44.3, 4], [27.6, 114.6, 10], [28.5, 41.4, 2], [31.5, 38.5, 2], [96.9, 89.6, 6], [144.1, 59.7, 2], [305.2, 435.9, 18]], "BEB_cross_section_Å²": {"8 eV": 0.0684, "10 eV": 1.01, "12 eV": 2.2, "15 eV": 4.48, "20 eV": 10.1, "30 eV": 18.1, "50 eV": 24.9, "70 eV": 26.4, "100 eV": 25.6, "200 eV": 20.4, "500 eV": 12.0, "1000 eV": 7.33}, "its_peak": {"eV": 74, "Å²": 26.4}, "BEB_rate_coefficient_for_Maxwellian_electrons_m³_per_s": {"kT = 2 eV": {"value": 1.2e-15, "with_the_methods'_highest_and_lowest_ionisation_energies": [1.2e-15, 1.3e-15]}, "kT = 3 eV": {"value": 7.4e-15, "with_the_methods'_highest_and_lowest_ionisation_energies": [7.3e-15, 7.7e-15]}, "kT = 5 eV": {"value": 4e-14, "with_the_methods'_highest_and_lowest_ionisation_energies": [4e-14, 4.1e-14]}, "kT = 10 eV": {"value": 1.9e-13, "with_the_methods'_highest_and_lowest_ionisation_energies": [1.9e-13, 1.9e-13]}}, "on_G₀W₀'s_levels": {"G₀W₀_levels_[binding_eV,kinetic_eV,electrons,make-up]": [[7.9, 32.5, 4, "92% C 2p"], [9.5, 31.9, 2, "78% C 2p"], [11.0, 30.4, 2, "74% C 2p"], [11.9, 35.9, 4, "71% C 2p, 26% H 1s"], [12.8, 34.1, 6, "71% C 2p, 25% H 1s"], [13.3, 33.0, 2, "74% C 2p, 22% H 1s"], [13.7, 26.5, 8, "59% C 2p, 36% H 1s"], [13.9, 28.5, 2, "68% C 2p, 22% H 1s"], [14.5, 26.4, 2, "71% C 2p"], [15.2, 25.5, 2, "66% C 2p, 26% H 1s"], [16.3, 30.6, 2, "65% C 2p, 21% H 1s"], [17.1, 32.9, 2, "54% C 2p, 24% H 1s"], [17.6, 35.6, 2, "51% C 2p, 23% C 2s"], [20.1, 37.7, 2, "38% C 2s, 31% C 2p"], [21.5, 46.6, 6, "46% C 2s, 28% H 1s"], [21.9, 47.3, 2, "47% C 2s, 24% C 2p"], [23.8, 114.8, 6, "93% In 4d"], [23.9, 105.6, 4, "84% In 4d"], [24.5, 39.7, 2, "57% C 2s"], [26.3, 39.0, 2, "65% C 2s, 22% C 2p"], [84.7, 89.9, 6, "100% In 4p", "DFT's"], [127.8, 60.5, 2, "98% In 4s", "DFT's"], [279.3, 435.5, 18, "99% C 1s", "DFT's"]], "BEB_cross_section_Å²": {"8 eV": 0.0374, "10 eV": 1.04, "12 eV": 2.33, "15 eV": 5.6, "20 eV": 12.1, "30 eV": 21.3, "50 eV": 28.6, "70 eV": 29.9, "100 eV": 28.8, "200 eV": 22.7, "500 eV": 13.4, "1000 eV": 8.12}, "its_peak": {"eV": 71, "Å²": 29.9}, "BEB_rate_coefficient_for_Maxwellian_electrons_m³_per_s": {"kT = 2 eV": 1.4e-15, "kT = 3 eV": 8.5e-15, "kT = 5 eV": 4.7e-14, "kT = 10 eV": 2.2e-13}, "agreement": "Its first level, at 7.84 eV, is 1% above ωB97M-V's vertical ionisation energy without its spin–orbit shift. Its peak is 13% above that on Hartree–Fock's levels, and its rate at kT = 3 eV is 15% above theirs."}, "in_ωB97M-V": {"dipole_moment_D": 1.45, "mean_polarisability_Å³": 21.4}, "atoms_in_ωB97X-D3(BJ)_Å": "In 0.000 0.000 0.000; C 3.255 0.195 0.101; C 2.565 1.407 0.288; C 2.795 2.701 -0.450; C 1.607 3.117 -1.326; C 1.559 1.187 1.276; C 1.657 -0.207 1.695; C 2.706 -0.791 0.946; H 4.050 0.036 -0.632; H 3.012 3.507 0.273; H 3.695 2.597 -1.076; H 1.389 2.344 -2.081; H 1.803 4.064 -1.854; H 0.699 3.260 -0.716; H 0.996 1.962 1.803; H 1.152 -0.643 2.560; H 3.025 -1.833 1.012; C 0.587 -0.599 -1.954; H 1.678 -0.521 -2.052; H 0.106 0.040 -2.709; H 0.282 -1.640 -2.141; C -1.931 0.182 0.918; H -1.828 0.467 1.976; H -2.483 -0.769 0.862; H -2.534 0.950 0.407", "run_times": ["ωB97X-D3(BJ) relaxations of a neutral species, with its vibrations, and its single points in four functionals and with spin–orbit coupling, and its ions at that structure, its Hartree–Fock orbitals and its dipole in small fields, in PySCF (25 atoms): 1,597 s on 16 vCPUs (AMD EPYC).", "ωB97X-D3(BJ) single points of a neutral and its cation, with the neutral's Hartree–Fock orbitals and G0W0 levels, in PySCF (25 atoms): 171 s on 16 vCPUs (AMD EPYC)."]}